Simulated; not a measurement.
{"formula": "Ag3PdF7", "space_group": "Cm", "property": "surface energy and band edges", "of": {"face": "(1 0 0)", "terminations": ["2 F, with F at 0.10 Å beneath it as cut", "2 F, with F at 0.17 Å beneath it as cut"]}, "method": {"name": "r²SCAN on a slab, with HSE06 for the band edges that are marked so", "program": "dft", "known_error": "In our tests on ten faces, ionisation energies were on average 0.4 eV off in HSE06 and 0.8 in r²SCAN, and up to 1.1 and 1.7 too low (MgO), and seven faces' affinities 0.3 and 0.4 eV off on average, and up to 0.9 and 1.2; the surface energy is untested."}, "notes": ["The cut breaks 13.3 Ag–F (2.34 to 2.52 Å) bonds per nm², for the two new faces together.", "The slab's two sides differ, so its energy and stress are their means, and any pair of numbers is in the order of the terminations.", "The slab is bare and stoichiometric. A learned potential (PET-OMat) chose its cut and starting positions, from which r²SCAN relaxed it, with its middle held. A reconstruction may have been missed.", "The remaining notes are on the crystal's structure and ground state.", "r²SCAN puts Cu's and Ag's filled d levels too high, so such a compound's gap is typically 1 to 2 eV too narrow, and can close."], "caution": "Some of these results are doubtful; see the notes after them.", "values": {"mean_surface_energy_J_per_m2": 0.24, "ionisation_energy_eV": [7.22, 7.02], "electron_affinity_eV": [6.38, 6.19], "ionisation_energy_hse06_eV": [7.92, 7.84], "electron_affinity_hse06_eV": [6.14, 6.07], "mean_tensile_surface_stress_averaged_over_directions_N_per_m": 0.6, "outer_atoms_move_out_from_slab_middle_A": [{"F": -0.1}, {"F": -0.08}]}, "structure": {"cell": {"a": 7.78, "b": 7.771, "c": 5.798, "beta": 118.3}, "sites": [["Ag", "2a", 0, 0, 0], ["Ag", "4b", 0.0012, 0.2366, 0.406], ["Pd", "2a", 0.4944, 0, -0.0852], ["F", "2a", 0.3564, 0, 0.1218], ["F", "2a", 0.6437, 0, 0.7268], ["F", "2a", 0.98, 0, 0.602], ["F", "4b", 0.1586, 0.3161, 0.1444], ["F", "4b", 0.3318, 0.1788, 0.6825]], "relaxed_in": "r²SCAN", "starting_structure": "a calculated one from the Alexandria database", "slab": {"atoms": 66, "thickness_A": 20.6, "surface_cell": {"a": 5.8, "b": 7.77, "gamma": 90.0}}}, "ground_state": {"method": "r²SCAN", "program": "dft", "energy_above_hull_meV_per_atom": 29, "magnetic_order": "none"}, "notes_on_the_results": {"notes": ["Another cut of this face, which the learned potential puts about as low or lower, wasn't calculated to the end or failed a check.", "The remaining notes are on the crystal's structure and ground state.", "The crystal's relaxation moved far from the starting structure."]}, "run_times": {"this_property": ["The learned potential PET-OMat, first guess at the structure, which DFT may not use (11 atoms): 10 s on 4 vCPUs (AMD EPYC).", "The learned potential PET-OMat, screening and relaxations of candidate slabs, 4 runs (at most 128 atoms): from 2.9 min (1 face) to 13 min (13 faces) on 16 vCPUs (AMD EPYC), summing to 24 min.", "r²SCAN single point, 25 runs: from 18 s (22 atoms, 144 k-points) to 13 min (110 atoms, 50 k-points, cell with vacuum) on 16 vCPUs, summing to 56 min.", "r²SCAN single point, 5 runs: from 53 s (11 atoms, 200 k-points) to 69 s (11 atoms, 240 k-points) on 4 vCPUs (Intel Xeon), summing to 5.1 min.", "r²SCAN relaxation in a fixed cell, 6 runs (cell with vacuum): from 37 s (33 atoms, 20 k-points, 8 steps) to 2.2 min (66 atoms, 12 k-points, 4 steps) on 16 vCPUs, summing to 8.0 min.", "r²SCAN single point with band energies, 3 runs (cell with vacuum): from 57 s to 2.0 min (both of those: 44 atoms, 30 k-points, bands at 38 k-points) on 16 vCPUs, summing to 4.8 min.", "r²SCAN single point with band energies, 2 runs (11 atoms, bands at 1 k-point): 21 s (100 k-points) and 26 s (128 k-points) on 4 vCPUs (Intel Xeon).", "HSE06 single point with band energies (11 atoms, 100 k-points, bands at 6 k-points): 23 s on 16 vCPUs (AMD EPYC).", "HSE06 single point, 3 runs (9 k-points, cell with vacuum): from 44 s (33 atoms) to 2.9 min (44 atoms) on 16 vCPUs, summing to 5.4 min.", "Together these used 27 vCPU-hours.", "These runs were for 7 cuts of its faces together."]}}